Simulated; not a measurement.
{"formula": "BaFeCoAs2", "space_group": "I-4m2", "property": "magnetic moments under pressure", "method": {"name": "r²SCAN, from cells of slightly less and more volume with the shape and atoms relaxed, at 0 K", "program": "dft", "known_error": "In our tests of r²SCAN on three strongly magnetic metals, the net moment's fall with pressure was within 12% of the measured one in two of them, but three times too small in YFe₂, and in 29 crystals whose d ln m/d ln V was 1 or more, another meta-GGA found no magnetic order in half, and typically differed by a factor of two in the rest."}, "notes": ["The remaining notes are on the crystal's structure and ground state.", "r²SCAN puts the magnetic metals Cr, Fe and Co too low in energy beside many of their compounds, so one that has been made can seem unstable, most of all where that element is among its competing phases.", "r²SCAN can give a metal moments that are too large, or that the real one lacks, and can choose the wrong order."], "caution": "Some of these results are doubtful; see the notes after them.", "structure": {"cell": {"a": 3.998, "c": 12.99}, "sites": [["Ba", "2a", 0, 0, 0], ["Fe", "2c", 0, 0.5, 0.25], ["Co", "2d", 0, 0.5, 0.75], ["As", "4e", 0, 0, 0.3522]], "relaxed_in": "r²SCAN", "starting_structure": "a calculated one from the Alexandria database"}, "values": {"log_moment_slope_with_log_volume": 0.78, "hydrostatic_bulk_modulus_GPa": 60.8}, "ground_state": {"method": "r²SCAN", "program": "dft", "energy_above_hull_meV_per_atom": 48, "magnetic_order": "antiferromagnetic"}, "notes_on_the_results": {"notes": ["With 2% less and more volume (steps of 0.02 in ln V), and the shape and atoms relaxed, in the same magnetic order, the pressure changes by +1.27 and −1.16 GPa, which is a bulk modulus of 60.8 GPa. Each 1% of volume changes a by 0.31% and c by 0.37%.", "The integral of the spin density's size, which is 1.02 μB per atom, changes by −1.60% when squeezed and by +1.51% when stretched, so d ln m/d ln V is 0.78.", "Its elastic constants didn't settle whether the structure is mechanically stable, and these results are for it with its symmetry kept.", "The remaining notes are on the crystal's structure and ground state.", "In its magnetic order, a distortion strains the crystal by up to 1.2%, which is averaged out in the structure that is given."]}, "run_times": {"this_property": ["r²SCAN relaxation in a fixed cell, 6 runs (10 atoms, 420 k-points, spin-polarised): from 18 s (1 step) to 34 s (3 steps) on 16 vCPUs (AMD EPYC), summing to 2.6 min."]}}